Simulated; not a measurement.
{"formula": "Sm5Ir2", "space_group": "C2/c", "property": "plasma frequency and Fermi velocity", "method": {"name": "r²SCAN", "program": "Our DFT code and BoltzTraP2 26.3.1", "known_error": "In our tests on 28 metals, its plasma frequencies missed the measured ones by 13% in the median and were mostly too high, most of all in the magnets Fe and FeSn, at 1.7 and 2.6 times the measured."}, "notes": ["BoltzTraP2 interpolated the bands from 3186 irreducible k-points. The sums over the Fermi surface are at 300 K, without spin–orbit coupling. The plasma frequency is Drude's, unscreened. All electrons are taken to have one mean free path λ, which isn't calculated. Correlations that make electrons heavier are left out.", "The remaining notes are on the crystal's structure and ground state.", "Sm is calculated as trivalent, with its 4f electrons held in the core, so their moment and levels are left out. Its PAW file is pslibrary's, regenerated with an added f projector that was set by agreement with VASP.", "The ground state's values with spin–orbit coupling are our DFT code's without it, plus the changes that VASP finds in r²SCAN, since our DFT code can't add it with our PAW files that hold 4f electrons in the core."], "structure": {"cell": {"a": 16.268, "b": 6.631, "c": 7.231, "beta": 96.54}, "sites": [["Sm", "4e", 0, 0.0678, 0.25], ["Sm", "8f", 0.0923, 0.3862, 0.9168], ["Sm", "8f", 0.2183, 0.0659, 0.3185], ["Ir", "8f", 0.111, 0.2138, 0.5733]], "relaxed_in": "r²SCAN", "starting_structure": "a calculated one from the Materials Project"}, "values": {"plasma_frequency_eV": 2.08, "rms_fermi_velocity_1e5_m_per_s": 2.2, "resistivity_times_mean_free_path_1e-16_ohm_m2": 27.0, "lowest_plasma_frequency_eV": 1.9, "highest_plasma_frequency_eV": 2.17, "resistivity_times_mean_free_path_along_best_axis_1e-16_ohm_m2": 25.0, "resistivity_times_mean_free_path_along_worst_axis_1e-16_ohm_m2": 30.5}, "ground_state": {"method": "r²SCAN", "program": "our DFT code", "energy_above_hull_meV_per_atom": 0, "magnetic_order_without_4f_moments": "none"}, "notes_on_the_results": {"notes": ["The plasma frequency is 2.17 eV along c, 2.15 along b and 1.90 normal to the bc plane, with a root mean square of 2.08. On their own k-mesh, these sums have 0.94 states per eV and atom at the Fermi level.", "The resistivity times λ is 25.0 × 10⁻¹⁶ Ω m² along b, 26.1 normal to the ab plane and 30.5 along a, with a harmonic mean of 27.0."]}, "run_times": {"this_property": ["Our DFT code, r²SCAN single point with band energies, 12 runs (14 atoms, 120 k-points): from 21 s (bands at 57 k-points) to 1.8 min (bands at 1,062 k-points) on 16 vCPUs (AMD EPYC), summing to 10 min.", "BoltzTraP2, band interpolation and Boltzmann transport, 4 runs (14 atoms, 9 bands): from 2 s (57 irreducible k-points) to 8 s (1,148 irreducible k-points) on 4 vCPUs (Intel Xeon), summing to 16 s.", "BoltzTraP2, band interpolation and Boltzmann transport (14 atoms, 9 bands, 3,186 irreducible k-points): 27 s on 32 vCPUs (Intel Xeon).", "Together these used 3.0 vCPU-hours."]}}